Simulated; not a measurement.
{"formula": "Sc3RuAl2", "space_group": "P4/mmm", "property": "plasma frequency and Fermi velocity", "method": {"name": "r²SCAN", "program": "The DFT code and BoltzTraP2 26.3.1", "known_error": "In our tests on 28 metals, its plasma frequencies missed the measured ones by 13% in the median and were mostly too high, most of all in the magnets Fe and FeSn, at 1.7 and 2.6 times the measured."}, "notes": ["BoltzTraP2 interpolated the bands from 192 irreducible k-points. The sums over the Fermi surface are at 300 K, without spin–orbit coupling. The plasma frequency is Drude's, unscreened. All electrons are taken to have one mean free path λ, which isn't calculated. Correlations that make electrons heavier are left out."], "values": {"plasma_frequency_eV": 3.68, "rms_fermi_velocity_1e5_m_per_s": 5.53, "resistivity_times_mean_free_path_1e-16_ohm_m2": 21.9, "lowest_plasma_frequency_eV": 3.62, "highest_plasma_frequency_eV": 3.8, "resistivity_times_mean_free_path_along_best_axis_1e-16_ohm_m2": 21.7, "resistivity_times_mean_free_path_along_worst_axis_1e-16_ohm_m2": 22.0}, "structure": {"cell": {"a": 3.31, "c": 10.011}, "sites": [["Sc", "1a", 0, 0, 0], ["Sc", "2g", 0, 0, 0.3513], ["Ru", "1d", 0.5, 0.5, 0.5], ["Al", "2h", 0.5, 0.5, 0.1766]], "relaxed_in": "r²SCAN", "starting_structure": "a calculated one from the Alexandria database"}, "ground_state": {"method": "r²SCAN", "program": "dft", "energy_above_hull_meV_per_atom": 0, "magnetic_order": "none"}, "notes_on_the_results": {"notes": ["The plasma frequency is 3.62 eV in the ab plane and 3.80 along c, with a root mean square of 3.68. On their own k-mesh, these sums have 0.31 states per eV and atom at the Fermi level.", "The resistivity times λ is 22.0 × 10⁻¹⁶ Ω m² in the ab plane and 21.7 along c, with a harmonic mean of 21.9."]}, "run_times": {"this_property": ["r²SCAN single point with band energies, 3 runs (6 atoms, 392 k-points): from 13 s (bands at 84 k-points) to 22 s (bands at 320 k-points) on 4 vCPUs, summing to 51 s.", "BoltzTraP2, band interpolation and Boltzmann transport, 2 runs (6 atoms, 5 bands): 6 s (84 irreducible k-points) and 6 s (192 irreducible k-points) on 4 vCPUs (AMD EPYC).", "Together these used 4.2 vCPU-minutes."]}}